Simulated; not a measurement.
{"formula": "Mn3InN", "space_group": "Pm-3m", "property": "magnetic ground state among collinear orders", "method": {"name": "r²SCAN", "program": "dft", "known_error": "On metals of V to Ni other than oxides and halides in our tests, it told rightly whether a magnet has a net moment or is an antiferromagnet in 82 of 96, made strong magnets' net moments 14% too large on average, and gave moments to 13 of 22 that have no magnetic order. Its competing phases and elements may have used any of our builds. Put on one zero, their energies agreed within 0.13 meV per atom in nine of ten, but about one magnetic run in fifty ended in another state."}, "notes": ["The moments are spins alone, and a site's is that within a sphere whose radius is about 0.4 of its atom's shortest bond.", "Moments that are too large can reverse the polarisation's sign, as they do in iron.", "In our tests r²SCAN made most magnetic metals' net moments too large, a few by over half. A weak moment can be several times too large, and even a large one may not be real.", "r²SCAN's large moments on Mn made several metals' volumes over 5% too large in our tests."], "caution": "Some of these results are doubtful; see the notes after them.", "values": {"magnetic_order": "ferrimagnetic", "kind_of_order_is_decided_in_this_method": true, "net_moment_μB_per_formula_unit": 3.51, "magnetisation_T": 0.59, "site_moments_μB": {"Mn": [3.26, -3.29], "In": -0.07}, "spin_polarisation_at_fermi_level_percent": -12, "list_of_orders": [{"order": "the ground state's order (spins opposed in 2/3 of the Mn–Mn pairs at 2.89 Å and none of the bridged Mn–Mn pairs at 4.08 Å)", "energy_meV_per_magnetic_atom": -99}, {"order": "spins opposed in half of the Mn–Mn pairs at 2.89 Å and all of the bridged Mn–Mn pairs at 4.08 Å", "energy_meV_per_magnetic_atom": -77}, {"order": "spins opposed in 2/3 of the Mn–Mn pairs at 2.89 Å and 1/3 of the bridged Mn–Mn pairs at 4.08 Å", "energy_meV_per_magnetic_atom": -44}, {"order": "parallel spins", "energy_meV_per_magnetic_atom": 0}]}, "measured": ["Measured: saturation moment per atom 0.618 μB (perovskite, ferromagnetic, per Mn atom)."], "structure": {"cell": {"a": 4.097}, "sites": [["Mn", "3c", 0, 0.5, 0.5], ["In", "1a", 0, 0, 0], ["N", "1b", 0.5, 0.5, 0.5]], "relaxed_in": "r²SCAN", "starting_structure": "a calculated one, made by putting other elements into a structure from the Materials Project or the Crystallography Open Database and relaxing it with the learned potential PET-OMat"}, "ground_state": {"method": "r²SCAN", "program": "dft", "energy_above_hull_meV_per_atom": 0}, "notes_on_the_results": {"notes": ["By their coarse meshes of k-points, the list's energies can be several meV off.", "The polarisation is averaged over about 0.1 eV, and is negative since it favours the minority spin.", "Spins are opposed in 2/3 of the Mn–Mn pairs at 2.90 Å and in none at 4.10 Å. The pairs that N bridges at over 140° are Mn–N–Mn at 4.10 Å (180°), all parallel.", "This is the lowest state found from five collinear starts. The list's distances and energies, per Mn, are from rougher runs with fewer k-points, on the structure relaxed from parallel spins. With the two compared states relaxed and with the full k-points, this state lies 99 meV per Mn below parallel spins. The list leaves out further states, from −42 up.", "By our own fit to the orders' energies, the Mn–Mn pairs at 2.89 Å favour opposed spins, yet this order has 1/3 of them parallel. So a non-collinear order, which this search leaves out, is likely to be lower."]}}